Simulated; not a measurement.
{"material": "Au(111) on TiSi₂(010) (C49 structure)", "family": "metal films on silicides and a germanide", "design": {"metal": "Au(111)", "substrate": "C49-TiSi2(010)"}, "interface": "Au(111) on TiSi₂(010) (C49 structure)", "metal_structure": "fcc", "model": "A clean film on a clean face, at 0 K. It is strained to a common cell with at least six of its atoms to a layer, and never to a smaller one or a multiple of that, even where the two lattices match, so it usually meets the face at many different sites. The work of adhesion is the work to part them, or twice the metal's surface energy if that is less. The contact angle follows from it by the Young–Dupré equation.", "method": "r²SCAN+rVV10 with PAW at 450 eV, in the DFT code. The learned potential PET-MAD searched for the face's reconstruction and the film's placing, and DFT relaxed the lowest that it found, with the ceramic's lower half held and the film's outer layers rigid. There is no dipole correction. Each material's crystal and surface energy, and an insulator's band edges, were calculated once beforehand, and aren't among this design's timed runs.", "check_against_measurements": {"summary": "No measurement of wetting was found for these crystals, so the values are unchecked. On insulating oxides and halides, the same method's changes were 0.73 J/m² off, against 0.84 for predicting none.", "properties": {}}, "work_of_adhesion_J_per_m2": 2.45, "work_to_part_J_per_m2": 2.57, "work_to_part_before_sides_relax_J_per_m2": 2.68, "work_to_part_by_PET_MAD_J_per_m2": 1.96, "contact_angle_degrees": 0, "metal_surface_energy_J_per_m2": 1.22, "ceramic_surface_energy_mean_of_both_faces_J_per_m2": 2.02, "first_layer_above_highest_ceramic_atom_angstrom": 2.0, "first_layer_to_nearest_ceramic_atom": {"Au–Si": {"least_angstrom": 2.51, "mean_angstrom": 2.53}, "Au–Ti": {"least_angstrom": 3.01, "mean_angstrom": 3.06}}, "in_the_top_angstrom_of_a_cell_of_the_bare_face": "1 Si and 1 Ti", "area_angstrom2": 62.7, "film_principal_strains": [-0.0017, -0.041], "angle_as_laid_between_film_shortest_in_plane_bond_and_face_shortest_repeat_degrees": 16.1, "k_mesh": [5, 2, 1], "crystals": ["TiSi₂ is indexed in Cmcm, with a = 3.521 Å, b = 13.469 Å, c = 3.562 Å, as DFT relaxed it. It started from the Materials Project's entry mp-1077503, which PET-MAD relaxed first."], "structure_relaxed_by_PET_MAD": {"cell_angstrom": [[3.521, 3.562, 0.0], [-10.564, 7.125, 0.0], [0.0, 0.0, 32.307]], "elements": ["Si", "Si", "Si", "Si", "Si", "Ti", "Ti", "Ti", "Ti", "Ti", "Si", "Si", "Si", "Si", "Si", "Si", "Si", "Si", "Si", "Si", "Ti", "Ti", "Ti", "Ti", "Ti", "Si", "Si", "Si", "Si", "Si", "Si", "Si", "Si", "Si", "Si", "Ti", "Ti", "Ti", "Ti", "Ti", "Si", "Si", "Si", "Si", "Si", "Si", "Si", "Si", "Si", "Si", "Ti", "Ti", "Ti", "Ti", "Ti", "Si", "Si", "Si", "Si", "Si", "Au", "Au", "Au", "Au", "Au", "Au", "Au", "Au", "Au", "Au", "Au", "Au", "Au", "Au", "Au", "Au", "Au", "Au", "Au", "Au", "Au", "Au", "Au", "Au", "Au", "Au", "Au", "Au", "Au", "Au", "Au", "Au", "Au", "Au", "Au", "Au"], "positions_angstrom": [[-7.048, 8.01, 5.5], [-3.527, 4.448, 5.5], [-3.527, 8.01, 5.5], [-0.005, 0.886, 5.5], [-0.005, 4.448, 5.5], [-8.808, 6.23, 5.985], [-1.765, 6.23, 5.985], [-5.286, 6.23, 5.985], [1.756, 2.667, 5.985], [-1.765, 2.667, 5.985], [-5.285, 8.013, 7.952], [-1.764, 4.451, 7.952], [-5.285, 4.451, 7.952], [-8.806, 8.013, 7.952], [1.758, 4.451, 7.952], [-7.046, 9.795, 7.958], [-3.524, 6.232, 7.958], [-7.046, 6.232, 7.958], [-0.003, 2.67, 7.958], [-3.524, 2.67, 7.958], [-7.044, 8.015, 9.954], [-3.522, 4.452, 9.954], [-3.522, 8.015, 9.954], [-0.001, 0.89, 9.954], [-0.001, 4.452, 9.954], [-8.804, 6.234, 10.545], [-1.761, 6.234, 10.545], [-5.282, 6.234, 10.545], [1.761, 2.672, 10.545], [-1.761, 2.672, 10.545], [-5.279, 8.015, 12.135], [-1.762, 4.454, 12.128], [-5.288, 4.453, 12.132], [-8.8, 8.01, 12.13], [1.764, 4.451, 12.13], [-7.038, 9.787, 12.742], [-3.528, 6.234, 12.746], [-7.039, 6.235, 12.756], [0.004, 2.668, 12.726], [-3.523, 2.676, 12.727], [-7.044, 8.017, 14.752], [-3.522, 4.45, 14.727], [-3.521, 8.015, 14.747], [0.002, 0.89, 14.712], [0.001, 4.457, 14.697], [-8.806, 6.234, 14.76], [-1.761, 6.236, 14.737], [-5.282, 6.234, 14.776], [1.756, 2.67, 14.739], [-1.758, 2.674, 14.721], [-5.262, 8.046, 16.754], [-1.737, 4.457, 16.69], [-5.288, 4.4, 16.742], [-8.848, 8.001, 16.736], [1.762, 4.464, 16.676], [-7.106, 9.779, 17.383], [-3.543, 6.176, 17.391], [-7.005, 6.266, 17.399], [0.0, 2.699, 17.309], [-3.472, 2.669, 17.332], [-0.722, 8.703, 19.549], [-1.523, 5.976, 19.284], [-6.153, 7.174, 19.556], [-3.443, 7.957, 19.267], [-8.165, 9.107, 19.539], [-5.368, 9.907, 19.276], [-10.073, 11.16, 19.391], [-7.336, 11.853, 19.278], [-9.258, 13.899, 19.442], [-3.067, 6.357, 21.9], [-0.338, 7.126, 21.94], [-5.027, 8.339, 21.911], [-2.301, 9.107, 21.964], [-6.986, 10.32, 21.897], [-4.264, 11.093, 21.962], [-8.943, 12.282, 21.893], [-6.222, 13.08, 21.926], [-11.684, 11.5, 21.894], [-1.933, 7.548, 24.44], [-2.715, 4.777, 24.44], [-3.889, 9.527, 24.44], [-4.672, 6.756, 24.44], [-5.846, 11.506, 24.44], [-6.628, 8.735, 24.44], [-7.802, 13.485, 24.44], [-8.584, 10.714, 24.44], [-10.541, 12.693, 24.44], [-0.759, 8.735, 26.807], [-1.542, 5.964, 26.807], [-6.237, 7.152, 26.807], [-3.498, 7.944, 26.807], [-8.193, 9.131, 26.807], [-5.454, 9.923, 26.807], [-10.15, 11.11, 26.807], [-7.411, 11.902, 26.807], [-9.367, 13.881, 26.807]]}, "structure_relaxed_by_DFT": {"cell_angstrom": [[3.521, 3.562, 0.0], [-10.564, 7.125, 0.0], [0.0, 0.0, 32.307]], "elements": ["Si", "Si", "Si", "Si", "Si", "Ti", "Ti", "Ti", "Ti", "Ti", "Si", "Si", "Si", "Si", "Si", "Si", "Si", "Si", "Si", "Si", "Ti", "Ti", "Ti", "Ti", "Ti", "Si", "Si", "Si", "Si", "Si", "Si", "Si", "Si", "Si", "Si", "Ti", "Ti", "Ti", "Ti", "Ti", "Si", "Si", "Si", "Si", "Si", "Si", "Si", "Si", "Si", "Si", "Ti", "Ti", "Ti", "Ti", "Ti", "Si", "Si", "Si", "Si", "Si", "Au", "Au", "Au", "Au", "Au", "Au", "Au", "Au", "Au", "Au", "Au", "Au", "Au", "Au", "Au", "Au", "Au", "Au", "Au", "Au", "Au", "Au", "Au", "Au", "Au", "Au", "Au", "Au", "Au", "Au", "Au", "Au", "Au", "Au", "Au", "Au"], "positions_angstrom": [[-7.048, 8.01, 5.5], [-3.527, 4.448, 5.5], [-3.527, 8.01, 5.5], [-0.005, 0.886, 5.5], [-0.005, 4.448, 5.5], [-8.808, 6.23, 5.985], [-1.765, 6.23, 5.985], [-5.286, 6.23, 5.985], [1.756, 2.667, 5.985], [-1.765, 2.667, 5.985], [-5.285, 8.013, 7.952], [-1.764, 4.451, 7.952], [-5.285, 4.451, 7.952], [-8.806, 8.013, 7.952], [1.758, 4.451, 7.952], [-7.046, 9.795, 7.958], [-3.524, 6.232, 7.958], [-7.046, 6.232, 7.958], [-0.003, 2.67, 7.958], [-3.524, 2.67, 7.958], [-7.044, 8.015, 9.954], [-3.522, 4.452, 9.954], [-3.522, 8.015, 9.954], [-0.001, 0.89, 9.954], [-0.001, 4.452, 9.954], [-8.804, 6.234, 10.545], [-1.761, 6.234, 10.545], [-5.282, 6.234, 10.545], [1.761, 2.672, 10.545], [-1.761, 2.672, 10.545], [-5.28, 8.015, 12.139], [-1.762, 4.454, 12.134], [-5.286, 4.453, 12.138], [-8.802, 8.013, 12.135], [1.761, 4.452, 12.136], [-7.04, 9.792, 12.704], [-3.525, 6.233, 12.708], [-7.041, 6.235, 12.715], [0.001, 2.669, 12.692], [-3.524, 2.674, 12.693], [-7.044, 8.015, 14.744], [-3.521, 4.45, 14.724], [-3.523, 8.013, 14.744], [0.002, 0.89, 14.716], [-0.003, 4.45, 14.703], [-8.804, 6.232, 14.749], [-1.76, 6.233, 14.73], [-5.282, 6.232, 14.756], [1.759, 2.67, 14.726], [-1.761, 2.669, 14.714], [-5.274, 8.03, 16.709], [-1.742, 4.449, 16.661], [-5.281, 4.421, 16.697], [-8.827, 8.014, 16.694], [1.756, 4.462, 16.648], [-7.088, 9.797, 17.349], [-3.528, 6.192, 17.359], [-7.021, 6.249, 17.383], [-0.0, 2.686, 17.278], [-3.492, 2.668, 17.293], [-0.722, 8.683, 19.525], [-1.519, 5.943, 19.273], [-6.156, 7.162, 19.555], [-3.44, 7.937, 19.229], [-8.17, 9.1, 19.516], [-5.381, 9.905, 19.245], [-10.094, 11.118, 19.393], [-7.356, 11.85, 19.267], [-9.289, 13.864, 19.432], [-3.051, 6.371, 21.834], [-0.32, 7.125, 21.901], [-4.99, 8.363, 21.849], [-2.276, 9.123, 21.924], [-6.961, 10.324, 21.834], [-4.237, 11.108, 21.922], [-8.927, 12.282, 21.856], [-6.214, 13.084, 21.889], [-11.673, 11.506, 21.854], [-1.937, 7.552, 24.312], [-2.72, 4.782, 24.312], [-3.893, 9.532, 24.312], [-4.676, 6.761, 24.312], [-5.85, 11.511, 24.312], [-6.632, 8.74, 24.312], [-7.806, 13.49, 24.312], [-8.589, 10.719, 24.312], [-10.545, 12.698, 24.312], [-0.763, 8.74, 26.679], [-1.546, 5.969, 26.679], [-6.241, 7.157, 26.679], [-3.502, 7.948, 26.679], [-8.197, 9.136, 26.679], [-5.458, 9.927, 26.679], [-10.154, 11.115, 26.679], [-7.415, 11.906, 26.679], [-9.371, 13.886, 26.679]]}, "work_of_adhesion_is_capped": "The calculated work to part is larger than the metal's own work of cohesion, so the work of adhesion is the latter. The work to part is the interface's, and a margin of under about 0.1 J/m² doesn't settle which would break first.", "notes_on_the_results": {"warnings": ["The ceramic's highest atom, from which the height is taken, is one Si that stands 0.20 Å higher than the top of the bare face. It needn't have risen alone."]}, "run_times": ["search of a film's placings with PET-MAD (96 atoms): 52 s on 16 vCPUs (Intel Xeon).", "r²SCAN+rVV10 relaxation of a slab, 5 runs (36 to 96 atoms): 26 to 325 s each on 16 vCPUs (AMD EPYC, Intel Xeon)."]}